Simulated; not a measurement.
{"formula": "KLaGeS4", "space_group": "P2_1", "property": "large polarons", "method": {"name": "r²SCAN+rVV10, by Fröhlich's model and Feynman's solution of it, from the band masses, the Born charges and the vibrations at Γ, with the response to a field in r²SCAN", "program": "dft", "known_error": "In our tests on six simple semiconductors and halides, the electrons' coupling lay within 20% of the value that follows from measurements in five (listed by Devreese, arXiv:cond-mat/0004497) and was half of it in CuCl (whose measured phonon we took from memory), and holes, edges of d or f bands and compounds of Pb, Bi or Po weren't tested."}, "notes": ["Masses are in electron masses, at the polar phonons' energy from each band edge, and α is the Fröhlich coupling. The model leaves out short-range forces, which can trap a carrier whatever its α.", "Here k is in the reciprocal vectors of the cell that is given.", "The remaining notes are on the crystal's structure and ground state.", "The gap in r²SCAN+rVV10 is typically 20 to 30% too narrow, by our tests."], "values": {"electron_frohlich_coupling": 3.3, "electron_polaron_binding_meV": 93, "electron_polaron_mass_m_e": 2.9, "hole_frohlich_coupling": 3.05, "hole_polaron_binding_meV": 88, "hole_polaron_mass_m_e": 2.4, "mean_longitudinal_polar_phonon_meV": 27}, "structure": {"cell": {"a": 6.664, "b": 6.704, "c": 8.609, "beta": 107.6}, "sites": [["K", "2a", 0.2311, 0, 0.4347], ["La", "2a", 0.2674, 0.0132, 0.9451], ["Ge", "2a", 0.2837, 0.4869, 0.1884], ["S", "2a", 0.0865, 0.4844, 0.3496], ["S", "2a", 0.0912, 0.4485, 0.9292], ["S", "2a", 0.481, 0.7438, 0.7661], ["S", "2a", 0.4853, 0.7549, 0.2217]], "relaxed_in": "r²SCAN+rVV10", "starting_structure": "a calculated one from the Materials Project"}, "ground_state": {"method": "r²SCAN+rVV10", "program": "dft", "energy_above_hull_meV_per_atom": 0, "magnetic_order": "none"}, "notes_on_the_results": {"notes": ["ε∞ is 4.54 and ε₀ is 10.4, and 1/ε∞ − 1/ε₀, as a mean over directions, is 0.122. The longitudinal polar modes that screen most lie between 11 and 53 meV. One mean stands for them only roughly.", "Electrons, at the zone-boundary point k = (0.5, 0, 0): the conductivity mass is 1.1, and α uses ⟨√m⟩² = 1.4. Summed over the polar modes, α is 3.30, and with a mean phonon of 27 meV the length √(ħ/2mω) is 10.0 Å. The polaron is bound by 93.1 meV, and its mass is 2.9. With the band's anisotropy, the coupling adds to the polaron's mass, to first order, as α = 4.37 would in a round band. By direction and band, the masses run from about 0.59 to 9.7 or more, so one mass stands for them only roughly. Another valley at the zone-boundary point k = (0, 0, 0.5), 0.11 eV further from the gap, is left out.", "Holes, at Γ: the conductivity mass is 0.72, and α uses ⟨√m⟩² = 1.3. Summed over the polar modes, α is 3.05, and with a mean phonon of 28 meV the length √(ħ/2mω) is 10.4 Å. The polaron is bound by 88.2 meV, and its mass is 2.4. With the band's anisotropy, the coupling adds to the polaron's mass, to first order, as α = 5.35 would in a round band. By direction and band, the masses run from about 0.24 to 12 or more, so one mass stands for them only roughly. The band is no ellipsoid, and by a rough estimate its warping could change the polaron's mass by a tenth to a fifth.", "Each band within 0.12 eV of an edge is calculated out to 0.4 Å⁻¹ from it, and interpolated smoothly between the calculated directions. The conductivity mass is from the carriers' mean squared speed in those bands, by Boltzmann's weights. Their kT is set to two fifths of the phonons' energy, so that a parabolic band's current would be carried at that energy.", "For the coupling and the range of masses, a band is taken as a parabola in each direction, which understates α and the polaron's mass where it flattens further out. Where it doesn't reach the phonons' energy, the parabola is fitted where it comes nearest to that, and is rough. In the coupling, a split-off band counts by its Boltzmann factor at 300 K, or is left out if it's over 0.04 eV away and flat in some direction. A polaron's mass is the conductivity mass times the factor that Feynman's whole solution gives for the ellipsoid that best fits its band."]}, "run_times": {"this_property": ["r²SCAN+rVV10 finite-difference Γ-point phonons with their ground state (14 atoms, 48 k-points): 2.7 min on 16 vCPUs (AMD EPYC).", "r²SCAN DFPT permittivity and Born charges with their ground state (14 atoms, 48 k-points, further k-points of its own for the field's response): 25 s on 16 vCPUs (AMD EPYC).", "r²SCAN+rVV10 single point with band energies, 4 runs (14 atoms, 24 k-points): from 10 s (bands at 25 k-points) to 19 s (bands at 105 k-points) on 16 vCPUs (AMD EPYC), summing to 57 s.", "r²SCAN+rVV10 single point with band energies, 3 runs (14 atoms, 24 k-points): from 15 s (bands at 2 k-points) to 22 s (bands at 20 k-points) on 4 vCPUs (AMD EPYC), summing to 59 s.", "r²SCAN+rVV10 single point with band energies, 10 runs (14 atoms, 24 k-points): from 16 s (bands at 10 k-points) to 2.4 min (bands at 169 k-points) on 4 vCPUs (Intel Xeon), summing to 6.1 min.", "Together these used 93 vCPU-minutes."]}}